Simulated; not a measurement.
{"formula": "Ba4SeS3", "space_group": "Cmmm", "property": "Seebeck coefficient against doping and temperature", "of": {"carriers": "electrons"}, "method": {"name": "Boltzmann equation at a constant relaxation time, on HSE06's bands with spin–orbit coupling, as our own script fitted them to its levels and r²SCAN's", "program": "The DFT code and BoltzTraP2 26.3.1", "known_error": "In our only tests with gaps over 1 eV in r²SCAN, on three oxides and TiCoSb, whose gaps reach 2.2 eV, it fell short of all 14 measured coefficients, typically by a third."}, "notes": ["BoltzTraP2 interpolated the bands from 286 k-points that symmetry leaves distinct, and misses further points near the edges by about 2 meV.", "Each mass is that of one parabolic band with as many electrons and the same conductivity or Seebeck coefficient.", "The values without an axis are for grains of all orientations side by side.", "While one sign of carrier conducts, the coefficient depends on how the relaxation time changes with energy, and not on its length. The second set of values has scattering in proportion to the density of states, which in doped crystals missed measurements by more, nearly always falling short, and sometimes had the wrong sign.", "The highest power factor is sought among the dopings of 10¹⁷ to 10²¹ per cm³ that give the coefficient the carriers' own sign, and leave the Fermi level within 0.5 eV of the gap.", "Doping only moves the Fermi level in the static crystal's bands, which is crude at 10²¹ per cm³. Phonon drag and polarons are left out, and whether the crystal can be so doped or so heated isn't calculated.", "The remaining notes are on the crystal's structure and ground state.", "The gap in r²SCAN+rVV10 is typically 20 to 30% too narrow, by our tests."], "values": {"net_doping_per_cm3": [1e+18, 1e+19, 1e+20, 1e+21], "seebeck_coefficient_microvolt_per_K": {"300 K": [-499, -303, -127, -31], "600 K": [-588, -391, -201, -63], "900 K": [-642, -444, -250, -92]}, "seebeck_coefficient_with_scattering_by_density_of_states_microvolt_per_K": {"300 K": [-449, -256, -93, -18], "600 K": [-541, -344, -160, -39], "900 K": [-594, -396, -206, -62]}, "seebeck_coefficient_by_axis_microvolt_per_K": {"a": {"300 K": [-498, -302, -126, -32], "600 K": [-588, -390, -201, -63], "900 K": [-641, -443, -250, -92]}, "b": {"300 K": [-500, -304, -127, -31], "600 K": [-589, -392, -202, -64], "900 K": [-642, -445, -251, -93]}, "c": {"300 K": [-499, -303, -126, -31], "600 K": [-588, -391, -201, -63], "900 K": [-641, -443, -250, -92]}}, "conductivity_over_relaxation_time_1e18_per_ohm_m_s": {"300 K": [0.066, 0.66, 6.5, 60], "600 K": [0.064, 0.64, 6.4, 60], "900 K": [0.063, 0.63, 6.3, 60]}, "conductivity_over_relaxation_time_by_axis_1e18_per_ohm_m_s": {"a": {"300 K": [0.067, 0.67, 6.6, 61], "600 K": [0.065, 0.65, 6.5, 61], "900 K": [0.064, 0.64, 6.3, 60]}, "b": {"300 K": [0.064, 0.64, 6.4, 60], "600 K": [0.064, 0.63, 6.3, 60], "900 K": [0.063, 0.63, 6.2, 60]}, "c": {"300 K": [0.066, 0.66, 6.5, 60], "600 K": [0.065, 0.65, 6.4, 60], "900 K": [0.063, 0.63, 6.3, 60]}}, "fermi_level_above_the_conduction_band_bottom_eV": {"300 K": [-0.08, -0.02, 0.07, 0.34], "600 K": [-0.22, -0.1, 0.04, 0.33], "900 K": [-0.38, -0.2, -0.01, 0.32]}, "conductivity_mass_in_electron_masses": {"300 K": [0.43, 0.43, 0.43, 0.47], "600 K": [0.44, 0.44, 0.44, 0.47], "900 K": [0.45, 0.45, 0.45, 0.47]}, "seebeck_mass_in_electron_masses": {"300 K": [1.0, 1.0, 1.0, 1.0], "600 K": [1.0, 1.0, 1.0, 1.1], "900 K": [1.1, 1.1, 1.1, 1.1]}, "highest_power_factor_over_relaxation_time_1e10_W_per_m_K2_s": {"300 K": 10, "600 K": 29, "900 K": 53}, "doping_at_that_power_factor_per_cm3": {"300 K": 9e+19, "600 K": 3e+20, "900 K": 5e+20}, "seebeck_coefficient_at_that_power_factor_microvolt_per_K": {"300 K": -134, "600 K": -133, "900 K": -131}, "gap_of_these_bands_eV": 2.9}, "structure": {"cell": {"a": 9.118, "b": 12.894, "c": 4.558}, "sites": [["Ba", "4g", 0.2446, 0, 0], ["Ba", "4j", 0, 0.2473, 0.5], ["Se", "2c", 0.5, 0, 0.5], ["S", "2d", 0, 0, 0.5], ["S", "4e", 0.25, 0.25, 0]], "relaxed_in": "r²SCAN+rVV10", "starting_structure": "a calculated one from the Alexandria database"}, "ground_state": {"method": "r²SCAN+rVV10", "program": "dft", "energy_above_hull_meV_per_atom": 5, "magnetic_order": "none"}, "notes_on_the_results": {"notes": ["The bands are r²SCAN's, corrected by a fit to HSE06's own levels at 56 k-points. Near the edges the fit misses a point that is left out of it by about 2 meV, on average.", "The bands have a gap of 2.90 eV, against a gap of 2.39 eV in r²SCAN with spin–orbit coupling.", "Within 0.3 eV of their bottom, the conduction bands have minima at Γ (one valley) and at the zone-boundary point k = (0, 1, 0.5) (one valley, shared by 2 bands). Here k is in the reciprocal axes of the conventional cell. Valleys with a barrier of under 15 meV between them count as one."]}, "run_times": {"this_property": ["r²SCAN single point, 2 runs (8 atoms): 7 s (32 k-points) and 11 s (128 k-points) on 4 vCPUs (AMD EPYC).", "r²SCAN single point with band energies, 2 runs (8 atoms, 32 k-points): 9 s (bands at 15 k-points) and 15 s (bands at 63 k-points) on 4 vCPUs (AMD EPYC).", "r²SCAN+SOC single point with band energies, 3 runs (8 atoms, 32 k-points): from 11 s (bands at 33 k-points) to 32 s (bands at 171 k-points) on 16 vCPUs (AMD EPYC), summing to 67 s.", "r²SCAN+SOC single point with band energies (8 atoms, 32 k-points, bands at 8 k-points): 10 s on 4 vCPUs (AMD EPYC).", "Gaussian-process model of a hybrid's correction to the bands, 3 runs: 2 s each on 4 vCPUs (AMD EPYC), summing to 6 s.", "HSE06+SOC single point with band energies, 2 runs (8 atoms, 16 k-points, light settings): 79 s (bands at 20 k-points) and 1.7 min (bands at 28 k-points) on 16 vCPUs (AMD EPYC).", "BoltzTraP2, band interpolation and Boltzmann transport (8 atoms, 12 bands, 286 irreducible k-points): 5 s on 4 vCPUs (AMD EPYC).", "BoltzTraP2, band interpolation and search for valleys (8 atoms, 12 bands, 286 irreducible k-points): 2 s on 4 vCPUs (AMD EPYC).", "Together these used 71 vCPU-minutes."]}}